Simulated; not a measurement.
{"formula": "Sc4ZrCu5", "space_group": "P4/mmm", "property": "magnetic moments under pressure", "method": {"name": "r²SCAN, from cells of slightly less and more volume with the shape and atoms relaxed, at 0 K", "program": "dft", "known_error": "In our tests of r²SCAN on three strongly magnetic metals, the net moment's fall with pressure was within 12% of the measured one in two of them, but three times too small in YFe₂, and in 29 crystals whose d ln m/d ln V was 1 or more, another meta-GGA found no magnetic order in half, and typically differed by a factor of two in the rest."}, "notes": ["The remaining notes are on the crystal's structure and ground state.", "r²SCAN can give a metal moments that are too large, or that the real one lacks, and can choose the wrong order."], "caution": "The crystal's structure or ground state is in some doubt; see the notes after the results.", "structure": {"cell": {"a": 3.234, "c": 16.275}, "sites": [["Sc", "2g", 0, 0, 0.2018], ["Sc", "2g", 0, 0, 0.4005], ["Zr", "1a", 0, 0, 0], ["Cu", "1d", 0.5, 0.5, 0.5], ["Cu", "2h", 0.5, 0.5, 0.1035], ["Cu", "2h", 0.5, 0.5, 0.3008]], "relaxed_in": "r²SCAN", "starting_structure": "a calculated one from the Alexandria database"}, "values": {"log_moment_slope_with_log_volume": 0.01, "hydrostatic_bulk_modulus_GPa": 101}, "ground_state": {"method": "r²SCAN", "program": "dft", "energy_above_hull_meV_per_atom": 13, "magnetic_order": "antiferromagnetic", "kind_of_order_is_decided_in_this_method": false}, "notes_on_the_results": {"notes": ["With 2% less and more volume (steps of 0.02 in ln V), and the shape and atoms relaxed, in the same magnetic order, the pressure changes by +2.10 and −1.93 GPa, which is a bulk modulus of 101 GPa. Each 1% of volume changes a by 0.33% and c by 0.33%.", "The integral of the spin density's size, which is 0.10 μB per atom, changes by 0.00% when squeezed and by +0.05% when stretched, so d ln m/d ln V is 0.01.", "The remaining notes are on the crystal's structure and ground state.", "The magnetic order is undecided, since the lowest states are too close to rank with confidence."]}, "run_times": {"this_property": ["r²SCAN relaxation in a fixed cell, 5 runs (20 atoms, 242 k-points, spin-polarised): from 44 s (1 step) to 2.5 min (3 steps) on 16 vCPUs (AMD EPYC), summing to 7.1 min."]}}